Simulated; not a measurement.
{"series": "A molecule breaks one of a surface atom's bonds (the etchant: HF; the proton's relay: a group of the surface; the surface: α-cristobalite SiO₂(101) with 4.9 single silanols per nm²; the site: 1; the bond: to *O (a back bond); the atom's bonds to the solid: 3)", "what_changes": "the atom's end groups", "about": "These values are gathered from the members' own records, and the series may have further members that aren't given here. A pair of members is compared in the methods that have both. The methods disagree on it if two put it in opposite orders, each by more than any stated margin, and it's otherwise too close to tell if one is within that margin. Signs are counted likewise. A percentage is null where the mean size is within the margin. Agreement between methods doesn't show that they're right.", "quantities": [{"quantity": "the barrier from the lowest earlier minimum on the surface to the saddle, in eV", "methods_and_checks": ["Plane-wave PAW DFT on slabs in the DFT code, with no zero-point terms. A learned potential proposed the structures, r²SCAN+rVV10 converged them, and any other method is a single point on those. Where 17 saddles from the same search were set against experiments, mostly for small molecules on silicon and metals, r²SCAN+rVV10's energy from the gas was off by 0.38 eV on average (70% of their mean size), and too low in 16. Against seven measured activation energies of eliminations from silanes, halodisilanes and germanes in the gas, r²SCAN+rVV10 with zero-point terms was off by 0.18 eV on average (8%), and missed our mark on the changes between like reactions (0.28 eV off, or about 100% of their mean size). On those molecules ωB97M-V (7%) and CCSD(T) (5%) met our marks. The highest step of one atom's removal didn't predict the measured activation energies of eight whole etches of Si and SiO₂, and missed our mark. Three of those, all by halogens or their atoms, had a stage for which no path to a stable product was found, and the other five were off by 0.8 eV on average (about 80%). RPBE has no dispersion term, so can put a state that dispersion binds, as it does a large adsorbed molecule, far too high. The methods' agreement is therefore also counted without it. A value “on a cluster” is a hybrid's on the slab, corrected to the named method on a cluster that is cut from it, and so isn't independent of that hybrid's."], "members": [{"member": "(OH)", "note": "Its own record lists a doubt.", "r²SCAN+rVV10": 2.06, "CCSD(T) on a cluster": 2.26, "HSE06-D3(BJ)": 2.2, "rev-vdW-DF2": 2.08, "RPBE": 2.45, "ωB97M-V": 2.17}, {"member": "F", "r²SCAN+rVV10": 1.82, "CCSD(T) on a cluster": 2.03, "HSE06-D3(BJ)": 1.96, "rev-vdW-DF2": 1.82, "RPBE": 2.09, "ωB97M-V": 1.9}], "agreement": {"margin": 0.03, "all methods but CCSD(T) on a cluster and RPBE": {"on_each_member's_sign": {"agree": 2, "disagree": 0}, "on_each_pair's_order": {"agree": 1, "disagree": 0}}, "all methods": {"on_each_member's_sign": {"agree": 2, "disagree": 0}, "on_each_pair's_order": {"agree": 1, "disagree": 0}}, "HSE06-D3(BJ) against r²SCAN+rVV10": {"on_each_member's_sign": {"agree": 2, "disagree": 0}, "on_each_pair's_order": {"agree": 1, "disagree": 0}, "mean_difference": 0.14, "mean_absolute_difference_as_percent_of_the_mean_size": 7.2, "mean_absolute_difference_in_changes_between_members_as_percent_of_their_mean_size": 0.0}, "rev-vdW-DF2 against r²SCAN+rVV10": {"on_each_member's_sign": {"agree": 2, "disagree": 0}, "on_each_pair's_order": {"agree": 1, "disagree": 0}, "mean_difference": 0.01, "mean_absolute_difference_as_percent_of_the_mean_size": 0.5, "mean_absolute_difference_in_changes_between_members_as_percent_of_their_mean_size": 8.3}, "ωB97M-V against r²SCAN+rVV10": {"on_each_member's_sign": {"agree": 2, "disagree": 0}, "on_each_pair's_order": {"agree": 1, "disagree": 0}, "mean_difference": 0.095, "mean_absolute_difference_as_percent_of_the_mean_size": 4.9, "mean_absolute_difference_in_changes_between_members_as_percent_of_their_mean_size": 12.5}, "CCSD(T) on a cluster against r²SCAN+rVV10": {"on_each_member's_sign": {"agree": 2, "disagree": 0}, "on_each_pair's_order": {"agree": 1, "disagree": 0}, "mean_difference": 0.205, "mean_absolute_difference_as_percent_of_the_mean_size": 10.6, "mean_absolute_difference_in_changes_between_members_as_percent_of_their_mean_size": 4.2}, "RPBE against r²SCAN+rVV10": {"on_each_member's_sign": {"agree": 2, "disagree": 0}, "on_each_pair's_order": {"agree": 1, "disagree": 0}, "mean_difference": 0.33, "mean_absolute_difference_as_percent_of_the_mean_size": 17.0, "mean_absolute_difference_in_changes_between_members_as_percent_of_their_mean_size": 50.0}}}, {"quantity": "the largest rise on the whole way from the reactants to the products, any desorption included, in eV", "methods_and_checks": ["Plane-wave PAW DFT on slabs in the DFT code, with no zero-point terms. A learned potential proposed the structures, r²SCAN+rVV10 converged them, and any other method is a single point on those. Where 17 saddles from the same search were set against experiments, mostly for small molecules on silicon and metals, r²SCAN+rVV10's energy from the gas was off by 0.38 eV on average (70% of their mean size), and too low in 16. Against seven measured activation energies of eliminations from silanes, halodisilanes and germanes in the gas, r²SCAN+rVV10 with zero-point terms was off by 0.18 eV on average (8%), and missed our mark on the changes between like reactions (0.28 eV off, or about 100% of their mean size). On those molecules ωB97M-V (7%) and CCSD(T) (5%) met our marks. The highest step of one atom's removal didn't predict the measured activation energies of eight whole etches of Si and SiO₂, and missed our mark. Three of those, all by halogens or their atoms, had a stage for which no path to a stable product was found, and the other five were off by 0.8 eV on average (about 80%). RPBE has no dispersion term, so can put a state that dispersion binds, as it does a large adsorbed molecule, far too high. The methods' agreement is therefore also counted without it. A value “on a cluster” is a hybrid's on the slab, corrected to the named method on a cluster that is cut from it, and so isn't independent of that hybrid's."], "members": [{"member": "(OH)", "note": "Its own record lists a doubt.", "r²SCAN+rVV10": 2.06, "CCSD(T) on a cluster": 2.26, "HSE06-D3(BJ)": 2.2, "rev-vdW-DF2": 2.08, "RPBE": 2.45, "ωB97M-V": 2.17}, {"member": "F", "r²SCAN+rVV10": 1.82, "CCSD(T) on a cluster": 2.03, "HSE06-D3(BJ)": 1.96, "rev-vdW-DF2": 1.82, "RPBE": 2.09, "ωB97M-V": 1.9}], "agreement": {"margin": 0.03, "all methods but CCSD(T) on a cluster and RPBE": {"on_each_member's_sign": {"agree": 2, "disagree": 0}, "on_each_pair's_order": {"agree": 1, "disagree": 0}}, "all methods": {"on_each_member's_sign": {"agree": 2, "disagree": 0}, "on_each_pair's_order": {"agree": 1, "disagree": 0}}, "HSE06-D3(BJ) against r²SCAN+rVV10": {"on_each_member's_sign": {"agree": 2, "disagree": 0}, "on_each_pair's_order": {"agree": 1, "disagree": 0}, "mean_difference": 0.14, "mean_absolute_difference_as_percent_of_the_mean_size": 7.2, "mean_absolute_difference_in_changes_between_members_as_percent_of_their_mean_size": 0.0}, "rev-vdW-DF2 against r²SCAN+rVV10": {"on_each_member's_sign": {"agree": 2, "disagree": 0}, "on_each_pair's_order": {"agree": 1, "disagree": 0}, "mean_difference": 0.01, "mean_absolute_difference_as_percent_of_the_mean_size": 0.5, "mean_absolute_difference_in_changes_between_members_as_percent_of_their_mean_size": 8.3}, "ωB97M-V against r²SCAN+rVV10": {"on_each_member's_sign": {"agree": 2, "disagree": 0}, "on_each_pair's_order": {"agree": 1, "disagree": 0}, "mean_difference": 0.095, "mean_absolute_difference_as_percent_of_the_mean_size": 4.9, "mean_absolute_difference_in_changes_between_members_as_percent_of_their_mean_size": 12.5}, "CCSD(T) on a cluster against r²SCAN+rVV10": {"on_each_member's_sign": {"agree": 2, "disagree": 0}, "on_each_pair's_order": {"agree": 1, "disagree": 0}, "mean_difference": 0.205, "mean_absolute_difference_as_percent_of_the_mean_size": 10.6, "mean_absolute_difference_in_changes_between_members_as_percent_of_their_mean_size": 4.2}, "RPBE against r²SCAN+rVV10": {"on_each_member's_sign": {"agree": 2, "disagree": 0}, "on_each_pair's_order": {"agree": 1, "disagree": 0}, "mean_difference": 0.33, "mean_absolute_difference_as_percent_of_the_mean_size": 17.0, "mean_absolute_difference_in_changes_between_members_as_percent_of_their_mean_size": 50.0}}}, {"quantity": "the saddle's energy from the gas, in eV", "methods_and_checks": ["Plane-wave PAW DFT on slabs in the DFT code, with no zero-point terms. A learned potential proposed the structures, r²SCAN+rVV10 converged them, and any other method is a single point on those. Where 17 saddles from the same search were set against experiments, mostly for small molecules on silicon and metals, r²SCAN+rVV10's energy from the gas was off by 0.38 eV on average (70% of their mean size), and too low in 16. Against seven measured activation energies of eliminations from silanes, halodisilanes and germanes in the gas, r²SCAN+rVV10 with zero-point terms was off by 0.18 eV on average (8%), and missed our mark on the changes between like reactions (0.28 eV off, or about 100% of their mean size). On those molecules ωB97M-V (7%) and CCSD(T) (5%) met our marks. The highest step of one atom's removal didn't predict the measured activation energies of eight whole etches of Si and SiO₂, and missed our mark. Three of those, all by halogens or their atoms, had a stage for which no path to a stable product was found, and the other five were off by 0.8 eV on average (about 80%). RPBE has no dispersion term, so can put a state that dispersion binds, as it does a large adsorbed molecule, far too high. The methods' agreement is therefore also counted without it. A value “on a cluster” is a hybrid's on the slab, corrected to the named method on a cluster that is cut from it, and so isn't independent of that hybrid's."], "members": [{"member": "(OH)", "note": "Its own record lists a doubt.", "r²SCAN+rVV10": 1.34, "CCSD(T) on a cluster": 1.64, "HSE06-D3(BJ)": 1.53, "rev-vdW-DF2": 1.43, "RPBE": 2.04, "ωB97M-V": 1.54}, {"member": "F", "r²SCAN+rVV10": 1.15, "CCSD(T) on a cluster": 1.44, "HSE06-D3(BJ)": 1.34, "rev-vdW-DF2": 1.21, "RPBE": 1.73, "ωB97M-V": 1.28}], "agreement": {"margin": 0.03, "all methods but CCSD(T) on a cluster and RPBE": {"on_each_member's_sign": {"agree": 2, "disagree": 0}, "on_each_pair's_order": {"agree": 1, "disagree": 0}}, "all methods": {"on_each_member's_sign": {"agree": 2, "disagree": 0}, "on_each_pair's_order": {"agree": 1, "disagree": 0}}, "HSE06-D3(BJ) against r²SCAN+rVV10": {"on_each_member's_sign": {"agree": 2, "disagree": 0}, "on_each_pair's_order": {"agree": 1, "disagree": 0}, "mean_difference": 0.19, "mean_absolute_difference_as_percent_of_the_mean_size": 15.3, "mean_absolute_difference_in_changes_between_members_as_percent_of_their_mean_size": 0.0}, "rev-vdW-DF2 against r²SCAN+rVV10": {"on_each_member's_sign": {"agree": 2, "disagree": 0}, "on_each_pair's_order": {"agree": 1, "disagree": 0}, "mean_difference": 0.075, "mean_absolute_difference_as_percent_of_the_mean_size": 6.0, "mean_absolute_difference_in_changes_between_members_as_percent_of_their_mean_size": 15.8}, "ωB97M-V against r²SCAN+rVV10": {"on_each_member's_sign": {"agree": 2, "disagree": 0}, "on_each_pair's_order": {"agree": 1, "disagree": 0}, "mean_difference": 0.165, "mean_absolute_difference_as_percent_of_the_mean_size": 13.3, "mean_absolute_difference_in_changes_between_members_as_percent_of_their_mean_size": 36.8}, "CCSD(T) on a cluster against r²SCAN+rVV10": {"on_each_member's_sign": {"agree": 2, "disagree": 0}, "on_each_pair's_order": {"agree": 1, "disagree": 0}, "mean_difference": 0.295, "mean_absolute_difference_as_percent_of_the_mean_size": 23.7, "mean_absolute_difference_in_changes_between_members_as_percent_of_their_mean_size": 5.3}, "RPBE against r²SCAN+rVV10": {"on_each_member's_sign": {"agree": 2, "disagree": 0}, "on_each_pair's_order": {"agree": 1, "disagree": 0}, "mean_difference": 0.64, "mean_absolute_difference_as_percent_of_the_mean_size": 51.4, "mean_absolute_difference_in_changes_between_members_as_percent_of_their_mean_size": 63.2}}}, {"quantity": "the adsorption energy, in eV", "methods_and_checks": ["Plane-wave PAW DFT on slabs in the DFT code, with no zero-point terms. A learned potential proposed the structures, r²SCAN+rVV10 converged them, and any other method is a single point on those. Where 17 saddles from the same search were set against experiments, mostly for small molecules on silicon and metals, r²SCAN+rVV10's energy from the gas was off by 0.38 eV on average (70% of their mean size), and too low in 16. Against seven measured activation energies of eliminations from silanes, halodisilanes and germanes in the gas, r²SCAN+rVV10 with zero-point terms was off by 0.18 eV on average (8%), and missed our mark on the changes between like reactions (0.28 eV off, or about 100% of their mean size). On those molecules ωB97M-V (7%) and CCSD(T) (5%) met our marks. The highest step of one atom's removal didn't predict the measured activation energies of eight whole etches of Si and SiO₂, and missed our mark. Three of those, all by halogens or their atoms, had a stage for which no path to a stable product was found, and the other five were off by 0.8 eV on average (about 80%). RPBE has no dispersion term, so can put a state that dispersion binds, as it does a large adsorbed molecule, far too high. The methods' agreement is therefore also counted without it. A value “on a cluster” is a hybrid's on the slab, corrected to the named method on a cluster that is cut from it, and so isn't independent of that hybrid's."], "members": [{"member": "(OH)", "note": "Its own record lists a doubt.", "r²SCAN+rVV10": -0.72, "CCSD(T) on a cluster": -0.62, "HSE06-D3(BJ)": -0.67, "rev-vdW-DF2": -0.65, "RPBE": -0.4, "ωB97M-V": -0.63}, {"member": "F", "r²SCAN+rVV10": -0.67, "CCSD(T) on a cluster": -0.59, "HSE06-D3(BJ)": -0.62, "rev-vdW-DF2": -0.62, "RPBE": -0.36, "ωB97M-V": -0.61}], "agreement": {"margin": 0.03, "all methods but CCSD(T) on a cluster and RPBE": {"on_each_member's_sign": {"agree": 2, "disagree": 0}, "on_each_pair's_order": {"agree": 0, "disagree": 0, "too_close_to_tell": 1}}, "all methods": {"on_each_member's_sign": {"agree": 2, "disagree": 0}, "on_each_pair's_order": {"agree": 0, "disagree": 0, "too_close_to_tell": 1}}, "HSE06-D3(BJ) against r²SCAN+rVV10": {"on_each_member's_sign": {"agree": 2, "disagree": 0}, "on_each_pair's_order": {"agree": 1, "disagree": 0}, "mean_difference": 0.05, "mean_absolute_difference_as_percent_of_the_mean_size": 7.2, "mean_absolute_difference_in_changes_between_members_as_percent_of_their_mean_size": 0.0}, "rev-vdW-DF2 against r²SCAN+rVV10": {"on_each_member's_sign": {"agree": 2, "disagree": 0}, "on_each_pair's_order": {"agree": 0, "disagree": 0, "too_close_to_tell": 1}, "mean_difference": 0.06, "mean_absolute_difference_as_percent_of_the_mean_size": 8.6, "mean_absolute_difference_in_changes_between_members_as_percent_of_their_mean_size": 40.0}, "ωB97M-V against r²SCAN+rVV10": {"on_each_member's_sign": {"agree": 2, "disagree": 0}, "on_each_pair's_order": {"agree": 0, "disagree": 0, "too_close_to_tell": 1}, "mean_difference": 0.075, "mean_absolute_difference_as_percent_of_the_mean_size": 10.8, "mean_absolute_difference_in_changes_between_members_as_percent_of_their_mean_size": 60.0}, "CCSD(T) on a cluster against r²SCAN+rVV10": {"on_each_member's_sign": {"agree": 2, "disagree": 0}, "on_each_pair's_order": {"agree": 0, "disagree": 0, "too_close_to_tell": 1}, "mean_difference": 0.09, "mean_absolute_difference_as_percent_of_the_mean_size": 12.9, "mean_absolute_difference_in_changes_between_members_as_percent_of_their_mean_size": 40.0}, "RPBE against r²SCAN+rVV10": {"on_each_member's_sign": {"agree": 2, "disagree": 0}, "on_each_pair's_order": {"agree": 1, "disagree": 0}, "mean_difference": 0.315, "mean_absolute_difference_as_percent_of_the_mean_size": 45.3, "mean_absolute_difference_in_changes_between_members_as_percent_of_their_mean_size": 20.0}}}, {"quantity": "the reaction energy, in eV", "methods_and_checks": ["Plane-wave PAW DFT on slabs in the DFT code, with no zero-point terms. A learned potential proposed the structures, r²SCAN+rVV10 converged them, and any other method is a single point on those. Where 17 saddles from the same search were set against experiments, mostly for small molecules on silicon and metals, r²SCAN+rVV10's energy from the gas was off by 0.38 eV on average (70% of their mean size), and too low in 16. Against seven measured activation energies of eliminations from silanes, halodisilanes and germanes in the gas, r²SCAN+rVV10 with zero-point terms was off by 0.18 eV on average (8%), and missed our mark on the changes between like reactions (0.28 eV off, or about 100% of their mean size). On those molecules ωB97M-V (7%) and CCSD(T) (5%) met our marks. The highest step of one atom's removal didn't predict the measured activation energies of eight whole etches of Si and SiO₂, and missed our mark. Three of those, all by halogens or their atoms, had a stage for which no path to a stable product was found, and the other five were off by 0.8 eV on average (about 80%). RPBE has no dispersion term, so can put a state that dispersion binds, as it does a large adsorbed molecule, far too high. The methods' agreement is therefore also counted without it. A value “on a cluster” is a hybrid's on the slab, corrected to the named method on a cluster that is cut from it, and so isn't independent of that hybrid's."], "members": [{"member": "(OH)", "note": "Its own record lists a doubt. It's to the lowest product found, which is at another bond or site than the path. The path's own is +0.16 eV in r²SCAN+rVV10. ", "r²SCAN+rVV10": -0.53, "CCSD(T) on a cluster": -0.42, "HSE06-D3(BJ)": -0.38, "rev-vdW-DF2": -0.42, "RPBE": -0.14, "ωB97M-V": -0.46}, {"member": "F", "note": "It's to the lowest product found, which is at another bond or site than the path. The path's own is +0.21 eV in r²SCAN+rVV10.", "r²SCAN+rVV10": -0.47, "CCSD(T) on a cluster": -0.36, "HSE06-D3(BJ)": -0.32, "rev-vdW-DF2": -0.36, "RPBE": -0.07, "ωB97M-V": -0.41}], "agreement": {"margin": 0.03, "all methods but CCSD(T) on a cluster and RPBE": {"on_each_member's_sign": {"agree": 2, "disagree": 0}, "on_each_pair's_order": {"agree": 1, "disagree": 0}}, "all methods": {"on_each_member's_sign": {"agree": 2, "disagree": 0}, "on_each_pair's_order": {"agree": 1, "disagree": 0}}, "HSE06-D3(BJ) against r²SCAN+rVV10": {"on_each_member's_sign": {"agree": 2, "disagree": 0}, "on_each_pair's_order": {"agree": 1, "disagree": 0}, "mean_difference": 0.15, "mean_absolute_difference_as_percent_of_the_mean_size": 30.0, "mean_absolute_difference_in_changes_between_members_as_percent_of_their_mean_size": 0.0}, "rev-vdW-DF2 against r²SCAN+rVV10": {"on_each_member's_sign": {"agree": 2, "disagree": 0}, "on_each_pair's_order": {"agree": 1, "disagree": 0}, "mean_difference": 0.11, "mean_absolute_difference_as_percent_of_the_mean_size": 22.0, "mean_absolute_difference_in_changes_between_members_as_percent_of_their_mean_size": 0.0}, "ωB97M-V against r²SCAN+rVV10": {"on_each_member's_sign": {"agree": 2, "disagree": 0}, "on_each_pair's_order": {"agree": 1, "disagree": 0}, "mean_difference": 0.065, "mean_absolute_difference_as_percent_of_the_mean_size": 13.0, "mean_absolute_difference_in_changes_between_members_as_percent_of_their_mean_size": 16.7}, "CCSD(T) on a cluster against r²SCAN+rVV10": {"on_each_member's_sign": {"agree": 2, "disagree": 0}, "on_each_pair's_order": {"agree": 1, "disagree": 0}, "mean_difference": 0.11, "mean_absolute_difference_as_percent_of_the_mean_size": 22.0, "mean_absolute_difference_in_changes_between_members_as_percent_of_their_mean_size": 0.0}, "RPBE against r²SCAN+rVV10": {"on_each_member's_sign": {"agree": 2, "disagree": 0}, "on_each_pair's_order": {"agree": 1, "disagree": 0}, "mean_difference": 0.395, "mean_absolute_difference_as_percent_of_the_mean_size": 79.0, "mean_absolute_difference_in_changes_between_members_as_percent_of_their_mean_size": 16.7}}}]}